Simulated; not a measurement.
{"formula": "LiZnP", "space_group": "F-43m", "property": "orbital make-up of the electronic states", "method": {"name": "r²SCAN, with Löwdin's projections of the states", "program": "our DFT code", "known_error": "In our tests on 61 crystals, our DFT code and VASP agreed within 0.05 eV on a centre and 1 point on a share nine times in ten, but another choice of orbitals often changes a share by 10 to 60% of itself, and typically moves a centre by 0.1 eV, or by 0.3 for an early metal's d and 0.7 for a metal's p."}, "notes": ["Our DFT code projects the states on free atoms' orbitals, made orthogonal by Löwdin's method, and our own script averages over energy, so counts and shares are approximate.", "A shell's centre is the mean energy of the middle 80% of its filled states, over all its element's atoms, and its marks are the means around their 10% and 90% points. Its count includes its share of the bonds, so a formally empty shell has one too.", "In our tests against measurement (in arXiv:1505.05245 and arXiv:2007.11150), r²SCAN put the d states of Zn and Cd 1.6 to 3.2 eV too high.", "Energies are from the valence-band top, and states are counted down to −17 eV. A shell may have gaps between its marks, so its centre is a mean and needn't be a level. Weight in a distant band can pull a mark far out, and the centre too.", "The shares of the highest filled and the lowest empty state are means over any states that are degenerate with them. Those within 0.3 eV can differ, since a flatter band nearby can outweigh that state.", "The remaining notes are on the crystal's structure and ground state.", "The gap in r²SCAN is typically 20 to 30% too narrow, by our tests."], "caution": "Some of these results are doubtful; see the notes after them.", "values": {"filled_shells": {"Zn 3d": {"electrons_per_atom": 10.0, "centre_eV": -7.22, "lower_mark_eV": -7.4, "upper_mark_eV": -6.8}, "P 3p": {"electrons_per_atom": 4.8, "centre_eV": -2.85, "lower_mark_eV": -5.8, "upper_mark_eV": -1.1}}, "shares_within_0.3_eV_of_the_valence_band_top_percent": {"P 3p": 91, "Zn 3d": 5, "the rest": 4}, "shares_within_0.3_eV_of_the_conduction_band_bottom_percent": {"P 3p": 1, "Zn 3d": 1, "the rest": 98}, "shares_of_the_highest_filled_state_percent": {"P 3p": 93, "Zn 3d": 5, "the rest": 1}, "shares_of_the_lowest_empty_state_percent": {"Zn 3d": 1, "the rest": 99}}, "structure": {"cell": {"a": 5.705}, "sites": [["Li", "4a", 0, 0, 0], ["Zn", "4b", 0.5, 0.5, 0.5], ["P", "4c", 0.25, 0.25, 0.25]], "relaxed_in": "r²SCAN", "starting_structure": "a measured one from the Crystallography Open Database"}, "ground_state": {"method": "r²SCAN", "program": "our DFT code", "energy_above_hull_meV_per_atom": 0, "magnetic_order": "none"}, "notes_on_the_results": {"notes": ["The rest of the states lies in shells that aren't named, such as most elements' outer s, or in no orbital, as between the atoms. At the conduction-band bottom it is so large that the named shells are a poor description. Most metals' empty p shells aren't projected on, so their neighbours' counts and shares take in part of that weight.", "The remaining notes are on the crystal's structure and ground state.", "Learned potentials relaxed some other structures of this formula and put them higher, and DFT didn't calculate them, so one may still be lower."]}, "run_times": {"this_property": ["Our DFT code, r²SCAN single point with density of states (3 atoms, 8×8×8 k-mesh, 17×17×17 k-mesh for the density of states): 5 s on 4 vCPUs (AMD EPYC)."]}}